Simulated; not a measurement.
{"formula": "ScNi3Ga2", "space_group": "P6_3/mmc", "property": "phonon-limited electrical resistivity", "method": {"name": "Harmonic phonons and their coupling to the electrons by linear response in r²SCAN, without spin–orbit coupling, and then the Boltzmann equation, whose result our own script scales to the converged plasma energy", "program": "dft", "known_error": "In our tests it gave 0.35 to 1.6 times the measured resistivities of 37 compounds, and typically 0.85 times."}, "notes": ["The mesh of phonons stands for a supercell 11 Å wide. The electrons' smearing of 0.4 eV, with which the phonons were calculated, can hide a weak charge-density wave. For the sums over the Fermi surface, the phonons and their coupling were interpolated onto a much denser mesh.", "The resistivity that is given without an axis is the inverse of the conductivity's mean over directions, the mean free path is a mean too, and the plasma energy a root mean square.", "The wire is a square one along the best of three directions at right angles, whose walls scatter every electron diffusely. Wires in other directions may differ: in our two tests on cubic metals, they gave up to 7% more in NiAl, and about twice as much in ReO₃.", "In our tests on 20 superconductors, λ in r²SCAN was typically 1.5 times the value inferred from experiment."], "caution": "Some of these results are doubtful; see the notes after them.", "values": {"resistivity_300K_microohm_cm": 12, "resistivity_by_axis_300K_microohm_cm": {"a": 9.6, "c": 29}, "resistivity_rise_300K_percent_per_K": 0.37, "resistivity_77K_microohm_cm": 1.8, "resistivity_of_8nm_wire_along_best_of_three_axes_300K_microohm_cm": 19, "current_weighted_mean_free_path_300K_nm": 11, "drude_lifetime_300K_fs": 20, "electronic_thermal_conductivity_by_wiedemann_franz_300K_W_per_m_K": 59, "plasma_energy_eV": 4.5, "plasma_energy_by_axis_eV": {"a": 5.0, "c": 3.2}, "root_mean_square_fermi_speed_1e6_m_per_s": 0.46, "states_of_both_spins_at_fermi_level_per_eV_per_atom": 0.48, "electron_phonon_coupling_lambda": 0.22, "transport_electron_phonon_coupling": 0.23, "phonon_energy_below_which_half_of_the_transport_coupling_lies_meV": 18, "phonon_energy_below_which_half_of_the_resistivity_at_77K_lies_meV": 15}, "structure": {"cell": {"a": 4.047, "c": 11.338}, "sites": [["Sc", "2b", 0, 0, 0.25], ["Ni", "2a", 0, 0, 0], ["Ni", "4f", "1/3", "2/3", 0.1293], ["Ga", "4f", "1/3", "2/3", 0.586]], "relaxed_in": "r²SCAN", "starting_structure": "a calculated one from the Open Quantum Materials Database"}, "ground_state": {"method": "r²SCAN", "program": "dft", "energy_above_hull_meV_per_atom": 0, "magnetic_order": "none"}, "notes_on_the_results": {"notes": ["The density of states is averaged over much less than 0.1 eV, and a mean over that range differs from it.", "In μΩ cm, the resistivity is 1207 times the transport coupling, λ_tr, over the square of the plasma energy in eV, times 0.95 for how fully 300 K excites the phonons, and times 0.96 for the rest: the current favours the states that scatter least, and the bands change within kT of the Fermi level. The rise with temperature and the value at 77 K are by Ziman's formula, which at 77 K lay 10 to 80% above the full Boltzmann equation in our tests.", "The mean free path isn't scaled to the converged plasma energy, and its convergence with the mesh for the Fermi surface wasn't checked. With an eighth of the points on the mesh for the Fermi surface, the resistivity comes out within 1%, and the wire's differs by under 1%. The full mesh's density of states is within 3% of the converged one. The phonons' own mesh wasn't refined. The phonons were calculated directly at none of the wavevectors that would double the primitive cell, so an instability there could be missed.", "The remaining notes are on the crystal's structure and ground state.", "An estimate puts this formula's other structure higher. It rests on a stored DFT result in the DFT code's r²SCAN."]}, "run_times": {"this_property": ["r²SCAN single point, 2 runs (12 atoms): 16 s (72 k-points) and 46 s (720 k-points) on 4 vCPUs (Intel Xeon).", "r²SCAN relaxation (12 atoms, 324 k-points, 3 steps): 8 s on 16 vCPUs (Intel Xeon).", "r²SCAN DFPT electron–phonon coupling with its ground state, Boltzmann resistivity and Eliashberg equations (12 atoms, 243 k-points, 9-point q-mesh, 4,608-point fine k- and q-mesh): 37 min on 60 vCPUs (Intel Xeon).", "Together these used 37 vCPU-hours."]}}